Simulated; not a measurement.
{"formula": "Y2MgS4", "space_group": "Fd-3m", "property": "point defect", "of": {"defect": "Y vacancy"}, "method": {"name": "r²SCAN supercell at one k-point, searched from several starting structures in PBEsol, corrected for its size, and set against HSE06's band edges", "program": "VASP 6.6.1, with our DFT code for the band edges and the permittivity, and pydefect 0.10.1 for the correction", "known_error": "This sort of defect wasn't checked systematically, but donors' levels deeper than 0.1 eV were 0.4 eV from measured ones on average, and anion vacancies' 0.6 eV, and localised holes were up to 0.8 eV too deep; formation energies were 0.5 eV off for Schottky and Frenkel pairs, nearly all in halides, and a like calculation of neutral oxygen vacancies was 0.8 eV off."}, "notes": ["At a charge of −1 or above, the vacancy's holes can bond the anions around it in many ways. So further starting structures brought those anions together, or moved one towards the empty site. The most promising new structures, if any, were also relaxed in r²SCAN, and count where it finds them clearly lower. A still lower one isn't ruled out.", "The remaining notes are on the crystal's structure and ground state.", "The gap in r²SCAN is typically 20 to 30% too narrow, by our tests."], "caution": "Some of these results are doubtful; see the notes after them.", "structure": {"origin_choice": 2, "cell": {"a": 11.141}, "sites": [["Y", "16c", 0, 0, 0], ["Mg", "8b", 0.375, 0.375, 0.375], ["S", "32e", 0.2456, 0.2456, 0.2456]], "relaxed_in": "r²SCAN", "starting_structure": "a calculated one from the Materials Project"}, "values": {"host_band_gap_eV": 2.78, "stable_charges": [3, 1, -2, -3], "further_charges_may_be_stable": true, "transition_levels": [{"charges": "+3/+1", "above_valence_band_eV": 0.52, "below_conduction_band_eV": 2.26}, {"charges": "+1/-2", "above_valence_band_eV": 1.37, "below_conduction_band_eV": 1.41}, {"charges": "-2/-3", "above_valence_band_eV": 1.66, "below_conduction_band_eV": 1.12, "kind": "hole localised at the defect"}], "formation_energy_with_fermi_level_at_valence_band_top_eV": {"+3": 1.02, "+2": 1.58, "+1": 2.06, "0": 3.85, "-1": 5.33, "-2": null, "-3": null}, "formation_energy_with_fermi_level_in_mid_gap_eV": null, "growth_for_these_energies": {"favours_the_defect": "most", "chemical_potentials_from_elements_at_0_K_eV": {"Y": -6.02}, "in_equilibrium_with": ["the phases into which the crystal would decompose, in its place", "elemental S", "solid Y₂S₃ (structure by analogy)"]}, "opposite_growth": {"chemical_potentials_from_elements_at_0_K_eV": {"Y": -1.98}, "in_equilibrium_with": ["the phases into which the crystal would decompose, in its place", "solid Y₂S₃ (structure by analogy)", "solid Y₃S₄ (structure by analogy)"], "adds_to_formation_energy_eV": 4.04}, "unpaired_electrons": {"+3": 0, "+1": 0, "-2": null, "-3": null}}, "ground_state": {"method": "r²SCAN", "program": "our DFT code", "energy_above_hull_meV_per_atom": 11, "magnetic_order": "none"}, "notes_on_the_results": {"notes": ["Charges from +3 to −3 were calculated, in a supercell of 56 atoms whose images lie 11.1 Å apart. There, at one mean-value k-point, away from Γ, VASP relaxed 48 defect structures with PBEsol, and then, with r²SCAN, the best at each charge that the defect held. A relaxation stops, often at its first step in the second functional, once it is predicted to gain under 4 meV more in the first or 8 meV in the second, and that gain is counted. One that runs out of steps may have up to 50 meV left. The size correction (after Kumagai and Oba) uses a static permittivity of 11.8.", "Aligned by the mean electrostatic potential, HSE06's valence-band top lies 0.40 eV below r²SCAN's, and its conduction-band bottom 0.10 eV above r²SCAN's, whose gap is 2.28 eV with the supercell's settings. Unless it is said below, a deep level stays put while those edges move, so its depth changes by that edge's shift.", "The level (+3/+1) takes more than one electron at once, but there the charge +2 lies 0.04 eV higher, so near that a negative U isn't shown. The level (+1/−2) takes more than one electron at once (negative U), and there the charge 0 lies 0.41 eV higher and −1 lies 0.52 eV higher. At the level (−2/−3) the hole is localised on a single S (one with 1 Mg and 2 Y neighbours). Its energy is taken from the orbital that it empties, in the distorted cell with that orbital filled, since r²SCAN would spread it out, and moves with the valence-band top from r²SCAN to HSE06.", "At a charge of −3, its 6 nearest S (at first 2.74 Å away) move about 0.15 Å outwards. At a charge of +1, one S atom nearby moves 2.4 Å, into the empty site, and then has 2 S at 2.09 to 2.12 Å. At a charge of +3, one S atom nearby moves 3.2 Å, into the empty site, and then has 3 S at 2.08 to 2.21 Å. At a charge of −2 the defect has the localised hole. 73% of its orbital is on one S. The S's bond to Mg, of 2.40 Å, lengthens by 0.10 Å, and its 2 bonds to Y, of 2.64 Å, lengthen by 0.18 Å.", "At a charge of −1 it or the atoms near it can rearrange, but the best such structure that was found misses being stable by 0.52 eV where it comes nearest: one S atom nearby moves 2.6 Å, into the empty site, and then has 1 S at 2.08 Å.", "These energies put the crystal 11 meV per atom above its competing phases of other formulas, which is within the functional's error, so it is taken as level with them, which narrows the chemical potentials' range or fixes them.", "With the Fermi level at the conduction-band bottom, Mg on Y's site and a distant vacancy of Mg together cost 1.4 eV less, so there this vacancy may turn into such a pair.", "With the Fermi level near enough to the conduction-band bottom its energy is below zero, so it would form until it had pushed the Fermi level back.", "The size correction reaches 1.9 eV, so the energy at a charge of −3 is less sure. At a charge of +3 it has in effect become S on Y's site beside a vacancy of S. No barrier to that change was calculated, so a plain vacancy may persist, with other levels. Only the nearest neighbours are listed, so longer bonds may be left out. HSE06 often makes so wide a gap too narrow, by a few tenths of an eV or, in the widest, by over 2 eV, so levels may lie further from one edge or both than is given, and one just inside the true gap may be missed. The edges' error also passes into the formation energies of charged states, and of those with a shallow or localised carrier.", "The charge −2 is stable by only 0.22 eV, which is within this method's error, so it may not be stable at all.", "Separate calculations, on this crystal or similar ones, suggest that, at a charge of −1, −2 or −3, the vacancy may have a lower structure than this search found. So the values that this is estimated to change most aren't given, and others may be off by some tenths of an eV. The other values and notes are for the structures that were found, which may persist behind a barrier that wasn't calculated."]}, "run_times": {"this_property": ["Our DFT code, r²SCAN single point (14 atoms, 3×3×3 k-mesh): 5 s on 4 vCPUs (Intel Xeon).", "Our DFT code, HSE06 single point (14 atoms, 3×3×3 k-mesh): 12 s on 16 vCPUs (AMD EPYC).", "Our DFT code, r²SCAN single point with band energies (14 atoms, 4×4×4 k-mesh, bands at 4 k-points): 7 s on 4 vCPUs (Intel Xeon).", "Our DFT code, r²SCAN DFPT Γ-point phonons, permittivity and Born charges with their ground state (14 atoms, 4×4×4 k-mesh, further k-points of its own for the field's response): 35 s on 16 vCPUs (AMD EPYC).", "pydefect, finite-size charge corrections, 57 runs: 1 to 5 s each on 4 vCPUs, summing to 2.3 min.", "Its runs, timed or not, include those on the perfect crystal, and any on an element, but not those behind its hull of competing phases."]}}